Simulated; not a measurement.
{"title": "Electromigration: the electrons' wind on Al as it jumps into a vacancy of Al2Ti", "method": "Plane-wave PAW DFT, at 570 eV with a Fermi–Dirac smearing of 0.1 eV and no spin–orbit coupling, in a cell of 120 sites at the cold lattice. r²SCAN relaxed this named jump's ends, from shaken starts, and its path, by a nudged elastic band of five images that also tried three routes to the side, and searched its start and top for lower electronic states. Other routes through the crystal weren't searched here. On a spline through that band, and with no further relaxation, 11 images gave self-consistent Hamiltonians on 4×4×4 k-points, which the program projected on s, p and d orbitals on 2×2×2. The highest energy is that of a parabola through the top three. The wind is from our own script, and not from that program. It sets each Hamiltonian into the infinite crystal, solves for the scattered waves at the Fermi level (broadened by 0.06 eV) to all orders, fills them as a current would with one relaxation time for all, and sums their work on the atom and its yielding neighbours. Between images it interpolates the Hamiltonians by a cubic, and takes more points of that wherever the force peaks. PBEsol, RPBE and LAK take the same path, scaled to each one's own volume of the crystal, and start from the same spin state. This is a jump in the bulk, whereas atoms in a thin line mostly move along its boundaries and faces. LAK's energies aren't given.", "our tests": "From cells of 64 sites to ones of 108 or 125, r²SCAN's K changed by 1 to 11% for the own atoms of Al, Cu and Mo, by 9 µΩ·cm (over half of a value near zero) for Rh's, and by 40% for Ni in NiAl. From about 100 sites to twice as many, it changed by 7% for that jump and by 4% for one of Al in CuAl2. Twice as many images changed it by 2% or less for Mn in Cu and Nb in Al3Nb, by 3 and 12 µΩ·cm (17% and nearly all, of values near zero) for Ir in IrAl and Rh in RhSi, and by 6 to 48% for Co in Cu, Rh, Ir, W and Co2Si, whose electronic state seems to switch on the way. A band of 11 images changed it by at most 5% in five crooked jumps, and twice the broadening raised Mo's by 11%. On unrelaxed jumps in PBEsol, a rough second route through the program's own linear response gave the force at the top within about 15% in Cu and Al and 35% in Mo. The single relaxation time is untested, and matters most where electrons and holes nearly cancel.", "lab check": "This method missed its lab check. Against 14 firmly measured effective charges times resistivities, nearly all in noble or simple metals, the main method had the wrong sign in 1 (sodium, whose cold cell distorted), and erred by a factor of 1.7 on average, with a wrong sign counted as tenfold. Against 14 less certain ones it had the wrong sign in 4, and the factor was 3.3. In transition metals its sign was wrong in 3 of 4. Most measurements include the direct force, and laboratories differ severalfold. We found none for Ru, Mo, Rh, Ir, W or a compound.", "host": {"formula": "Al2Ti", "structure": "space group Cmmm", "space group": "Cmmm (65)", "a, b and c in r²SCAN, Å": [3.916, 12.078, 3.99]}, "jump": {"sites": "from the Al site 2d to the Al site 4j", "length, Å": 2.86, "in units of a, b and c": [0.5, -0.17, 0.0], "its path, in r²SCAN": "With its copies this jump leads only along chains. By itself it then carries matter only that way, so K along the jump needn't be that of the drift."}, "result": {"about": "K is the current's work over the whole jump, divided by the jump's length, the charge e and the current density. It's negative where the atom is pushed along the electrons' flow, towards the anode, and K over the metal's resistivity is the wind's part of this jump's effective charge Z*. The field's direct force isn't in it. An element's measured Z* combines all the jumps that carry it through the crystal, and a solute's also has the flow of vacancies around it.", "the wind's coefficient K, in µΩ·cm, for a current along the jump": {"r²SCAN": -54, "PBEsol": -62, "RPBE": -62, "LAK": -53}, "K with the Fermi level 0.05 eV lower and higher, in r²SCAN": [-58, -55], "direction": "As calculated, with the current along the jump, the wind pushes it along the electrons' flow in each method, and their range is 16% of their mean. K's real sign may be the opposite, since this method often had the wrong sign against the few, uncertain measurements in transition metals. This record's doubts may reach the sign too.", "K for other currents, over the jump's length in their direction, in r²SCAN": {"along a": 18, "along b": -117}, "the size of its mean force at 10 MA/cm², in r²SCAN, eV/µm": 0.054, "the highest energy over the start, with no current, eV": {"r²SCAN": 1.12, "PBEsol": 1.01, "RPBE": 0.97}, "rates": {"about": "The common logarithm of (kT/h) exp(−E/kT), per second, for this jump once the vacancy is there, with the highest energy as E. The prefactor is assumed, so it may be a power of ten or two off. In our tests, larger cells changed such barriers by up to 7%, or by up to about 2.5 powers of ten at 105 °C.", "105 °C": {"r²SCAN": -2.0, "PBEsol": -0.6, "RPBE": -0.0}, "400 °C": {"r²SCAN": 4.8, "PBEsol": 5.6, "RPBE": 5.9}}, "the highest energy over the end, for the jump back, eV": {"r²SCAN": 1.68, "PBEsol": 1.52, "RPBE": 1.45}}, "along the path, in r²SCAN": {"the atom's progress along the jump at each image, Å": [0.04, 0.27, 0.53, 0.83, 1.13, 1.43, 1.74, 2.04, 2.33, 2.59, 2.82], "energy at each image, eV": [0.0, 0.11, 0.41, 0.79, 1.06, 1.1, 0.87, 0.42, -0.07, -0.43, -0.56], "K in each stretch between images, µΩ·cm": [-19, -15, -13, -23, -67, -115, -124, -86, -45, -20], "its nearest atoms in r²SCAN, Å": {"at the start": ["2 Ti at 2.75", "2 Al at 2.76", "2 Ti at 2.77", "2 Al at 2.81", "1 Al at 2.84", "1 Al at 2.86", "1 Al at 2.88"], "at the top": ["2 Al at 2.54", "2 Ti at 2.60", "1 Al at 3.02", "1 Al at 3.03", "1 Al at 3.04"]}, "the whole defect's resistivity, µΩ·cm per at.%": {"by our script, with Ziman's formula, along the jump": {"at the start": 29.2, "at the middle image": 26.7}, "at the start, as a mean over directions": {"by that formula": 38.4, "by the program's own solver, in r²SCAN": 29.0}}}, "doubts": ["Some of these results are doubtful; see the notes after them."], "series": ["The electrons' wind on the host atoms in conductors for wiring"], "structures, in r²SCAN": {"crystal": {"primitive vectors, Å": [[3.9157, 0.0, 0.0], [0.0, 0.0, 3.9897], [1.9578, -6.0389, 0.0]], "atoms, Å": ["Ti 1.9578 -4.1496 0", "Ti 3.9157 -1.8893 0", "Al 1.9578 0 0", "Al 0 0 1.9949", "Al 1.9578 -2.084 1.9949", "Al 3.9157 -3.9549 1.9949"], "supercell, in primitive vectors": [[-1, 0, 2], [-2, -2, -1], [2, -2, 1]]}, "the jump's two sites, Å": [[0.0, 0.0, 1.9949], [1.9578, -2.084, 1.9949]], "the atom and its nearest at the start, from its first site": ["Al 0.025 -0.032 0", "Ti -0.027 -1.906 2.008", "Ti -0.026 -1.907 -2.008", "Al 1.958 -0.049 1.973", "Al 1.959 -0.05 -1.973", "Ti 0.008 1.888 1.992", "Ti 0.009 1.887 -1.991", "Al -1.955 0 1.994", "Al -1.955 0 -1.994", "Al -1.944 -2.077 0", "Al 1.958 2.079 0", "Al -1.947 2.071 0", "Al 3.892 -0.032 0", "Al 0.038 -3.916 0", "Al -3.916 0.001 0", "Al 0.001 0.001 3.987", "Al 0.002 0.001 -3.987", "Al 0.005 3.956 0", "Ti 3.907 1.887 -1.991", "Ti 3.906 1.887 1.992"], "the atom and its nearest at the top, from its first site": ["Al 0.962 -0.924 0", "Al 1.96 -0.003 2.144", "Al 1.961 -0.004 -2.144", "Ti -0.043 -1.942 2.171", "Ti -0.043 -1.942 -2.171", "Al 3.837 -0.013 0", "Al 0.089 -3.824 0", "Al -1.868 -2.04 0", "Al 1.943 2.032 0", "Ti 0.018 1.891 -1.991", "Ti 0.018 1.892 1.992", "Al -1.913 -0.003 1.968", "Al -1.913 -0.003 -1.969", "Ti 3.888 -1.9 2", "Ti 3.889 -1.9 -2.001", "Ti 1.951 -4.13 -2.031", "Ti 1.951 -4.13 2.032", "Al -1.913 2.053 0", "Al 3.849 -3.913 0", "Al -0.027 0.019 4.022", "Al -0.027 0.019 -4.022"]}, "notes_on_the_results": {"doubts": ["Our script's resistivity of the defect at rest is 32% above that of the program's own solver, so its models or its single relaxation time may not suit this case."]}, "run_times": ["r²SCAN relaxation of the perfect crystal (6 atoms): 32 s on 8 vCPUs (AMD EPYC).", "r²SCAN relaxations and nudged elastic band in the DFT code (119 atoms): 4,496 s on 16 vCPUs (Intel Xeon).", "r²SCAN single points along a jump, with their models in local orbitals, in the DFT code (119 atoms): 1,928 s on 32 vCPUs (AMD EPYC).", "PBEsol stresses of the perfect crystal, for its volume, in the DFT code (6 atoms): 42 s on 8 vCPUs (AMD EPYC).", "PBEsol single points along a jump, with their models in local orbitals, in the DFT code (119 atoms): 1,753 s on 32 vCPUs (AMD EPYC).", "RPBE stresses of the perfect crystal, for its volume, in the DFT code (6 atoms): 44 s on 8 vCPUs (AMD EPYC).", "RPBE single points along a jump, with their models in local orbitals, in the DFT code (119 atoms): 2,087 s on 32 vCPUs (AMD EPYC).", "LAK stresses of the perfect crystal, for its volume, in the DFT code (6 atoms): 41 s on 8 vCPUs (AMD EPYC).", "LAK single points along a jump, with their models in local orbitals, in the DFT code (119 atoms): 2,061 s on 32 vCPUs (AMD EPYC).", "r²SCAN residual resistivity in the DFT code (119 atoms): 394 s on 16 vCPUs (Intel Xeon 6975P-C)."]}